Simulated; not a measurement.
{"material": "P4₂/mnm IrO₂(100) on R-3m Bi(01-12)", "family": "joints between two conductors", "design": {"substrate": "Bi", "film": "IrO2", "fit": 1}, "method": "One abrupt interface between two stoichiometric slabs in vacuum, at 0 K, with the film strained to the substrate. Indices are on the axes of each space group's standard setting. Each crystal was relaxed beforehand in r²SCAN+rVV10 in VASP. The learned potential PET-MAD ranked its faces and endings, and with D3 chose the arrangement, and but for magnetic metals and some other magnets set the film's thinning and inner displacements and each slab's far face, which DFT holds as they are. r²SCAN+rVV10 in our DFT code (PAW, 480 eV, dipole correction) relaxed up to 6 Å on each side of the interface, and the same atoms of each slab alone, for up to three pairs of endings. The values are those of the pair with the highest work of separation less the cost of its two cuts, which is the potential's less what the bare slabs gain in DFT.", "check_against_measurements": {"summary": "The works were compared with published values for 30 pairs. The 6 pairs of solid elements, whose values rest on estimated surface energies, were 0.27 J/m² off (root mean square), but the 24 of a metal on a carbide, nitride or boride, mostly measured as liquid drops and then raised by 28% (the median by which the solid metals' calculated surface energies exceed their liquids' measured surface tensions), were 1.3 J/m² too high on average, and their differences hardly beat predicting none (1.15 against 1.26 J/m²). The work functions of 41 faces, nearly all of elements, were 0.31 eV off, and 0.11 eV too low on average. Works between other compounds, and the distance, are unchecked. About a fifth of the library was added after this comparison: most of its magnets, ordered alloys and semimetals, every crystal of over 24 atoms, and those with Pr, Nd or a noble gas.", "properties": {"work of separation": {"bar": "missed, with an error in a change of 1.18 J/m², against a bar of 0.45 and 1.44 for predicting no change", "least_change_taken_as_resolved": "1.45 J/m²"}, "contact potential": {"bar": "missed, with an error in a change of 0.41 eV, against a bar of 0.30 and 0.82 for predicting no change", "least_change_taken_as_resolved": "0.45 eV"}}}, "warnings": ["So thin a slab of Bi(01-12) tends to pair its four planes into two bilayers, and then lacks the bulk's interior.", "Nothing tests how far the two crystals would react in time, or whether this interface could be grown. Other faces, endings or oxygen contents can give very different values."], "caution": "Some of these results are doubtful; see the notes after them.", "substrate": {"formula": "Bi", "space_group": "R-3m", "lattice_lengths_A": [4.524, 4.524, 12.052], "face": "(01-12)", "cells_in_the_ending": 1, "outer_planes_before_relaxing": "Bi₂, Bi₂ at 3.4 Å", "bare_work_function_eV": 4.04}, "film": {"formula": "IrO2", "space_group": "P4_2/mnm", "lattice_lengths_A": [4.47, 4.47, 3.159], "face": "(100)", "cells_in_the_ending": 1, "outer_planes_before_relaxing": "O, Ir at 0.9 Å, O at 1.7 Å, O at 2.2 Å", "on_the_relaxed_bare_face": "each element's outermost atom lies at a depth of 0.0 Å for O and 0.9 Å for Ir", "note": "The lattice lengths are the unstrained crystal's, and the bare levels the strained film's.", "bare_work_function_eV": 6.19}, "fit": "3 cells of IrO₂(100) on 2 of Bi(01-12), with [010] along [2-1-10], in 43.4 Å² and 70 atoms; the film is strained by +1.2% and +1.1% in the plane and −1.5% along its normal", "values": {"work_of_separation_J_per_m2": 1.75, "shortest_distance_across_A": 2.2, "contact_potential_eV": 2.15}, "standard_errors": {}, "definitions": {"work_of_separation_J_per_m2": "The energy to part the interface into two relaxed slabs, with the film still strained.", "shortest_distance_across_A": "The shortest distance between an atom of the substrate and one of the film.", "contact_potential_eV": "The film's work function less the substrate's, on the bare faces that join."}, "search": ["the learned potential PET-MAD, with D3's dispersion, relaxed 32 placings, and has a work of separation of 1.35 J/m² for this one", "Bi ends, before relaxing and in one cell of its face, in Bi₂, Bi₂ at 3.4 Å", "IrO₂ ends, before relaxing and in one cell of its face, in O, Ir at 0.9 Å, O at 1.7 Å, O at 2.2 Å"], "other_endings": [], "bonding": "shortest distance across 2.20 Å (O–Bi, the film's atom first); contacts within 1.17 times their covalent radii and 0.7 Å of both atoms' shortest: O–Bi 6.9 per nm² at 2.20–2.30 Å, Ir–Bi 6.9 per nm² at 2.69–2.79 Å", "structure": {"cell_A": [[4.524, 0.0, 0.0], [0.0, 9.583, 0.0], [0.0, 0.0, 38.4]], "symbols": "Bi Bi Bi Bi Bi Bi Bi Bi Bi Bi Bi Bi Bi Bi Bi Bi O Ir O O Ir O O Ir O O Ir O O Ir O O Ir O O Ir O O Ir O O Ir O O Ir O O Ir O O Ir O O Ir O O Ir O O Ir O O Ir O O Ir O O Ir O", "substrate_atoms": 16, "positions_from_the_learned_potential_A": [[4.51, 3.03, 7.09], [2.25, 0.26, 7.16], [2.25, 0.55, 10.21], [4.52, 2.61, 10.17], [4.48, 2.9, 13.53], [2.3, 0.17, 13.59], [2.07, 7.58, 17.29], [0.63, 0.57, 16.5], [4.51, 7.82, 7.09], [2.25, 5.05, 7.16], [2.25, 5.34, 10.21], [4.52, 7.4, 10.17], [0.03, 7.71, 13.45], [2.22, 4.96, 13.37], [2.08, 3.13, 17.28], [4.01, 5.36, 16.0], [1.87, 3.75, 31.31], [2.42, 5.34, 30.32], [3.33, 3.75, 29.48], [1.02, 5.35, 29.01], [0.19, 3.75, 28.12], [3.86, 5.34, 27.26], [1.59, 3.75, 26.76], [2.45, 5.35, 25.91], [3.33, 3.75, 25.08], [1.07, 5.34, 24.53], [0.19, 3.74, 23.7], [3.84, 5.34, 22.88], [1.57, 3.74, 22.31], [2.48, 5.34, 21.48], [3.34, 3.75, 20.64], [1.21, 5.34, 20.03], [0.33, 3.75, 19.22], [4.05, 5.35, 18.34], [1.87, 6.94, 31.31], [2.42, 8.54, 30.32], [3.33, 6.94, 29.48], [1.02, 8.54, 29.01], [0.19, 6.94, 28.12], [3.86, 8.54, 27.26], [1.59, 6.94, 26.76], [2.45, 8.54, 25.91], [3.33, 6.94, 25.08], [1.07, 8.54, 24.53], [0.19, 6.94, 23.7], [3.83, 8.53, 22.87], [1.57, 6.94, 22.31], [2.45, 8.54, 21.47], [3.34, 6.93, 20.65], [1.1, 8.58, 20.07], [0.33, 6.94, 19.23], [3.8, 8.43, 18.41], [1.87, 0.55, 31.31], [2.42, 2.15, 30.32], [3.33, 0.55, 29.48], [1.02, 2.15, 29.01], [0.19, 0.55, 28.12], [3.86, 2.15, 27.26], [1.59, 0.55, 26.76], [2.45, 2.15, 25.91], [3.33, 0.55, 25.08], [1.07, 2.15, 24.53], [0.19, 0.55, 23.7], [3.83, 2.15, 22.87], [1.57, 0.55, 22.32], [2.45, 2.14, 21.47], [3.34, 0.55, 20.7], [1.1, 2.11, 20.05], [0.17, 0.55, 19.21], [3.81, 2.25, 18.39]], "relaxed_positions_A": [[4.51, 3.03, 7.09], [2.25, 0.26, 7.16], [2.25, 0.55, 10.21], [4.52, 2.61, 10.17], [4.57, 2.96, 13.51], [2.29, 0.14, 13.54], [2.11, 7.56, 17.31], [0.67, 0.55, 16.51], [4.51, 7.82, 7.09], [2.25, 5.05, 7.16], [2.25, 5.34, 10.21], [4.52, 7.4, 10.17], [0.03, 7.69, 13.43], [2.32, 5.01, 13.38], [2.09, 3.12, 17.31], [4.08, 5.22, 16.07], [1.85, 3.76, 31.27], [2.39, 5.35, 30.28], [3.3, 3.76, 29.44], [1.0, 5.35, 28.97], [0.17, 3.76, 28.09], [3.84, 5.35, 27.22], [1.57, 3.76, 26.73], [2.43, 5.35, 25.87], [3.3, 3.75, 25.04], [1.04, 5.35, 24.49], [0.17, 3.75, 23.66], [3.83, 5.35, 22.83], [1.57, 3.75, 22.29], [2.45, 5.35, 21.46], [3.3, 3.76, 20.63], [1.18, 5.35, 20.02], [0.29, 3.75, 19.22], [3.93, 5.36, 18.36], [1.85, 6.95, 31.27], [2.39, 8.55, 30.28], [3.3, 6.95, 29.44], [1.0, 8.55, 28.97], [0.17, 6.95, 28.09], [3.84, 8.55, 27.22], [1.57, 6.95, 26.73], [2.43, 8.55, 25.87], [3.3, 6.95, 25.04], [1.04, 8.54, 24.49], [0.17, 6.95, 23.66], [3.83, 8.54, 22.83], [1.57, 6.94, 22.29], [2.43, 8.54, 21.46], [3.3, 6.94, 20.63], [1.08, 8.58, 20.07], [0.31, 6.95, 19.22], [3.75, 8.47, 18.45], [1.85, 0.56, 31.27], [2.39, 2.16, 30.28], [3.3, 0.56, 29.44], [1.0, 2.16, 28.97], [0.17, 0.56, 28.09], [3.84, 2.16, 27.22], [1.57, 0.56, 26.73], [2.43, 2.16, 25.87], [3.3, 0.56, 25.04], [1.04, 2.16, 24.49], [0.17, 0.56, 23.67], [3.83, 2.16, 22.83], [1.57, 0.56, 22.3], [2.43, 2.16, 21.46], [3.3, 0.56, 20.67], [1.08, 2.11, 20.07], [0.14, 0.55, 19.25], [3.76, 2.22, 18.44]], "largest_force_eV_per_A": 0.035}, "notes_on_the_results": {"warnings": ["Bi has few states at its Fermi level, which its faces, strain or doping can therefore move, and it's calculated without spin–orbit coupling.", "The joined cell has rearranged, moving an atom of Bi in Bi by 2.4 Å, and another search could end elsewhere."]}, "run_times": ["structure search with the learned potential PET-MAD and D3 (70 atoms): 220 s on 16 vCPUs (AMD EPYC).", "r²SCAN+rVV10 relaxation of a slab in our DFT code, 3 runs (16 to 70 atoms): 35 to 242 s each on 16 vCPUs (Intel Xeon).", "r²SCAN+rVV10 single point of a slab in our DFT code (70 atoms): 128 s on 60 vCPUs (AMD EPYC).", "r²SCAN+rVV10 single point of a slab in our DFT code, 2 runs (16 to 54 atoms): 60 to 201 s each on 16 vCPUs (Intel Xeon)."]}